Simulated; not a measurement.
{"formula": "Cu2HgSiTe3S", "space_group": "Cm", "property": "point defect", "of": {"defect": "F on S's site"}, "method": {"name": "HSE06 supercell at one k-point, with the atoms held where r²SCAN+rVV10 left them after a search in PBEsol, and corrected for its size", "program": "VASP 6.6.1, with our DFT code for the band gap and the permittivities, and pydefect 0.10.1 for the correction"}, "notes": ["Charges from +1 to −1 were calculated, in a supercell of 48 atoms whose images lie 11.0 Å apart. There, at one mean-value k-point, away from Γ, VASP relaxed eleven defect structures with PBEsol, and then, with r²SCAN+rVV10, the best at each charge that the defect held. A relaxation stops, often at its first step in the second functional, once it is predicted to gain under 4 meV more in the first or 8 meV in the second, and that gain is counted. One that runs out of steps may have up to 50 meV left. The size correction (after Kumagai and Oba) uses a static permittivity of 12.1 to 16.6 by axis, from our DFT code's perturbation theory with r²SCAN. That functional gives this crystal a direct gap of only 0.38 eV, so the permittivity is a rough one, from a coarse k-mesh that avoids the points of high symmetry.", "Only the nearest neighbours are listed, so longer bonds may be left out.", "A shallow level's depth isn't the hybrid's own, since the model takes its mass and permittivity from the study in r²SCAN.", "The remaining notes are on the crystal's structure and ground state.", "r²SCAN+rVV10 puts Cu's and Ag's filled d levels too high, so such a compound's gap is typically 0.6 to 1.1 eV too narrow, and can close."], "structure": {"cell": {"a": 8.411, "b": 8.466, "c": 7.002, "beta": 125.91}, "sites": [["Cu", "4b", 0, 0.2233, 0], ["Hg", "2a", 0.5018, 0, 0.4775], ["Si", "2a", 0.0093, 0, 0.455], ["Te", "2a", 0.6353, 0, 0.1895], ["Te", "4b", 0.1296, 0.2261, 0.7465], ["S", "2a", 0.0992, 0, 0.2227]], "relaxed_in": "r²SCAN+rVV10", "starting_structure": "a calculated one from the Open Quantum Materials Database"}, "values": {"host_band_gap_eV": 0.79, "stable_charges": [1, 0], "transition_levels": [{"charges": "+1/0", "above_valence_band_eV": 0.78, "below_conduction_band_eV": 0.01, "kind": "shallow donor"}]}, "ground_state": {"method": "r²SCAN+rVV10", "program": "our DFT code", "energy_above_hull_meV_per_atom": 45, "magnetic_order": "none"}, "notes_on_the_results": {"notes": ["VASP then ran HSE06 on two of the defect's structures and on the perfect cell, with the atoms held. Those are the states that were stable in r²SCAN or might become so, and the hybrid hasn't tested any other charge. The valence-band top is the perfect cell's highest level, moved by r²SCAN's step from its k-point to the true top, and the gap of 0.8 eV is HSE06's by our DFT code. These values leave out spin–orbit coupling, which narrows the ground state's gap by 0.06 eV.", "As the Fermi level rises through the gap, the defect's charge goes from +1 to 0. (+1/0) is shallow: no deeper state of its electron was found, and a hydrogen-like model with a calculated band mass of 0.18 free-electron masses binds it by roughly 0.012 eV. No negative state was found to be stable in the gap (though the crossing (+1/−1) lies only 0.15 eV inside the conduction band).", "Counting from the valence-band top, the study from r²SCAN+rVV10's energies, in the same gap, has (+1/−1) at 0.71 eV.", "At a charge of +1, it has 1 Si at 1.61 Å, where S had 1 Si at 2.16 Å, 2 Cu at 2.27 Å and 1 Hg at 2.75 Å (of which 2 Cu are now 3.52 Å away and 1 Hg is now 3.54 Å away), and lies 0.7 Å off the site, and 2 Cu atoms have moved 0.9 Å away from the defect's site."], "on_the_method": {"known_error": "Twenty donors' levels were 0.13 eV from measured ones on average, but the eight deeper than 0.1 eV were 0.3 off and the worst 1.2."}}, "run_times": {"this_property": ["Our DFT code, r²SCAN single point, 2 runs (8 atoms): 10 s (48 k-points) and 29 s (200 k-points) on 4 vCPUs (AMD EPYC).", "Our DFT code, r²SCAN single point with band energies (8 atoms, 120 k-points, bands at 172 k-points): 16 s on 16 vCPUs (AMD EPYC).", "Our DFT code, r²SCAN single point with band energies (8 atoms, 120 k-points, bands at 10 k-points): 18 s on 4 vCPUs (AMD EPYC).", "Our DFT code, HSE06 single point with band energies, 2 runs (8 atoms, 75 k-points): 2.0 min (bands at 2 k-points) and 2.6 min (bands at 5 k-points) on 16 vCPUs (AMD EPYC).", "Our DFT code, HSE06 single point (8 atoms, 75 k-points): 38 s on 16 vCPUs (AMD EPYC).", "Our DFT code, r²SCAN single point with band energies (8 atoms, 100 k-points, bands at 4 k-points): 21 s on 4 vCPUs (Intel Xeon Platinum 8488C).", "Our DFT code, r²SCAN DFPT permittivity and Born charges with their ground state (8 atoms, 45 k-points): 9.5 min on 4 vCPUs (Intel Xeon 6975P-C).", "Our DFT code, r²SCAN DFPT Γ-point phonons with their ground state (8 atoms, 45 k-points): 36 min on 4 vCPUs (AMD EPYC 9R45).", "pydefect, finite-size charge corrections, 12 runs: 2 to 3 s each on 4 vCPUs, summing to 31 s.", "Its runs, timed or not, include those on the perfect crystal, and the semilocal search for the defect's structures."]}}